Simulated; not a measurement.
{"material": "amorphous Si₈₉Al₁₁ oxynitride with 66% N", "family": "silicate glasses and oxynitrides", "design": {"base": "Si", "second": "Al", "second_percent": 11, "third": null, "third_percent": 0, "fourth": null, "fourth_percent": 0, "nitrogen": 66}, "nominal_atomic_percent": {"Al": 4.47, "N": 39.2, "O": 20.19, "Si": 36.14}, "method": "One cell of this glass, which learned potentials quenched from the melt and DFT then relaxed. One cell's values scatter about the glass's. Springs kept the hot anions from pairing. So fast a quench leaves more disorder than a real glass has, and the composition may really crystallise or unmix. VASP then calculated the cells in r²SCAN+rVV10 at one k-point, without spin. A cell counts as relaxed if no force is over 0.15 eV/Å. A learned potential proposes how the ions follow a strain or a field, and directions in which it slides are pinned. That can leave one cell's modulus a fifth too high. The moduli are Voigt's averages, an upper bound. Neighbours are counted within 1.32 times the cation's usual distance to its three nearest anions, and their means are over the cations. The mean bond length averages each kind of bond's median. The formation energy is from the elements' crystals and molecules, whose runs had their own cutoff and k-meshes, with no correction. The electrons' responses are plain r²SCAN's. The spectrum is of independent electrons on a finer mesh, with the empty bands raised by HSE06's shift. Tauc's line is fitted where α is 30,000 to 200,000 per cm, and no gap is given where it ends well below the cells' lowest transitions. The index is at 633 nm, from ε∞ in a finite field, with that spectrum's dispersion.", "check_against_measurements": {"summary": "Against measurements on dense films and bulk glasses of oxides and oxynitrides, this method's mean error, and its root-mean-square error in a change, were: density 1% low and 5% (45 cases); Young's modulus 18% low and 21% (29 cases); index 1% high and 3% (34 cases); dielectric constant κ 3% low and 37% (76 cases); Tauc gap 13% low and 23% (31 cases, and 1 with no value). Over amorphous materials of all sorts, they were 1% high and 2% for 50 bond lengths, and 1% high and 13% for 53 coordination numbers. No formation energy or thermal conductivity was compared.", "properties": {"density": {"bar": "met", "least_change_taken_as_resolved": "12%"}, "Young's modulus": {"bar": "missed, with an error in a change of 21% (23% among films), against a bar of 11% and 64% for predicting no change", "least_change_taken_as_resolved": "26%"}, "refractive index": {"bar": "missed, with an error in a change of 4.1% among films, against a bar of 3.5% and 19% for predicting no change", "least_change_taken_as_resolved": "7%"}, "dielectric constant κ": {"bar": "missed, with an error in a change of 37% (45% among films), against a bar of 15% and 90% for predicting no change", "least_change_taken_as_resolved": "45%"}, "Tauc gap": {"bar": "missed, with an error in a change of 23%, against a bar of 9% and 39% for predicting no change", "least_change_taken_as_resolved": "26%"}, "mean bond length": {"bar": "missed, with an error in a change of 2.7% among films, against a bar of 2% and 22% for predicting no change", "least_change_taken_as_resolved": "4%"}, "mean coordination number": {"bar": "missed, with an error in a change of 13% (15% among films), against a bar of 10% and 69% for predicting no change", "least_change_taken_as_resolved": "17%"}}}, "atoms_in_the_cell": {"Al": 5, "N": 39, "O": 21, "Si": 36}, "density_g_per_cm3": 2.898, "youngs_modulus_gpa": 198.467, "mean_coordination": 4.0, "mean_bond_length_angstrom": 1.726, "formation_energy_ev_per_atom": -1.646, "static_dielectric_constant": 7.423, "refractive_index": 1.876, "tauc_gap_ev": 4.703, "bulk_modulus_gpa": 135.684, "shear_modulus_gpa": 78.994, "electronic_dielectric_constant": 3.436, "hse06_gap_between_levels_at_gamma_ev": 4.018, "failures": [], "structure_from_the_learned_potential": {"cubic_cell_side_angstrom": 10.527, "positions_angstrom": {"Al": [[6.899, 1.055, 5.347], [10.277, 5.008, 9.461], [6.39, 4.846, 8.598], [3.349, 8.377, 9.302], [4.602, 5.5, 3.797]], "N": [[0.532, 5.408, 2.522], [1.931, 2.433, 5.857], [4.072, 9.556, 2.825], [7.172, 2.445, 6.598], [10.418, 8.174, 0.644], [1.639, 8.121, 2.438], [0.106, 2.516, 1.958], [2.667, 3.485, 2.964], [9.493, 1.642, 9.815], [1.467, 8.668, 8.73], [1.278, 5.99, 9.614], [5.304, 8.591, 5.731], [3.015, 0.025, 6.466], [3.08, 6.593, 3.727], [8.143, 5.072, 7.693], [4.949, 5.56, 1.989], [7.511, 4.592, 2.338], [3.365, 3.752, 10.465], [0.95, 0.972, 8.023], [7.201, 0.451, 8.688], [3.972, 6.662, 9.901], [4.079, 4.296, 5.216], [6.472, 5.289, 10.507], [7.869, 1.676, 1.046], [8.924, 6.27, 4.046], [9.757, 8.929, 3.88], [1.757, 0.35, 3.754], [5.352, 2.809, 1.746], [0.288, 3.858, 4.393], [3.095, 1.243, 1.481], [9.981, 1.28, 4.457], [0.388, 9.798, 6.13], [7.237, 8.052, 7.818], [9.205, 4.315, 0.247], [5.413, 5.972, 7.348], [9.418, 7.024, 9.191], [5.704, 3.049, 8.759], [2.476, 8.577, 4.985], [8.116, 10.276, 5.984]], "O": [[4.552, 8.798, 8.046], [5.521, 0.659, 6.734], [8.171, 9.511, 0.079], [8.16, 6.963, 1.073], [6.2, 5.9, 4.399], [0.524, 3.597, 8.796], [0.619, 6.618, 4.974], [2.586, 5.698, 1.255], [9.763, 2.861, 6.764], [9.308, 7.428, 6.438], [3.724, 9.455, 0.05], [3.432, 1.782, 8.385], [10.402, 10.459, 1.906], [6.771, 1.251, 3.625], [5.878, 0.14, 1.286], [5.619, 8.041, 1.081], [9.454, 9.633, 8.278], [4.017, 1.59, 4.188], [8.123, 4.112, 4.98], [3.42, 4.3, 7.965], [2.807, 6.281, 6.551]], "Si": [[7.556, 5.242, 3.936], [0.151, 8.889, 2.191], [4.012, 3.165, 8.989], [0.587, 7.533, 9.667], [3.192, 2.968, 4.607], [4.546, 9.777, 6.62], [6.343, 1.721, 7.869], [0.505, 9.815, 7.863], [6.46, 1.463, 2.045], [3.035, 8.397, 3.409], [8.841, 8.039, 0.071], [10.356, 5.399, 4.043], [2.795, 5.442, 10.214], [2.263, 6.968, 5.244], [9.313, 2.639, 0.752], [0.356, 1.067, 2.949], [9.611, 7.559, 4.868], [3.305, 0.618, 2.982], [8.111, 0.597, 10.183], [7.927, 9.724, 7.621], [8.043, 5.353, 0.892], [9.581, 10.249, 5.127], [8.481, 6.832, 7.729], [1.859, 6.438, 2.39], [0.235, 2.535, 5.428], [1.853, 10.073, 5.307], [4.79, 9.468, 1.228], [5.177, 6.546, 0.602], [3.58, 2.812, 1.468], [0.999, 3.747, 2.757], [2.401, 1.419, 7.203], [8.22, 3.731, 6.542], [5.67, 7.673, 7.097], [10.449, 2.164, 8.554], [5.978, 4.341, 1.54], [4.028, 5.154, 6.722]]}}, "structure_relaxed_by_dft": {"cubic_cell_side_angstrom": 10.513, "positions_angstrom": {"Al": [[6.883, 1.045, 5.354], [10.278, 5.013, 9.455], [6.381, 4.838, 8.593], [3.35, 8.374, 9.292], [4.585, 5.479, 3.791]], "N": [[0.514, 5.403, 2.515], [1.926, 2.429, 5.848], [4.073, 9.537, 2.81], [7.142, 2.444, 6.591], [10.408, 8.176, 0.629], [1.636, 8.114, 2.418], [0.114, 2.513, 1.954], [2.671, 3.497, 2.96], [9.461, 1.659, 9.782], [1.479, 8.661, 8.714], [1.292, 5.988, 9.585], [5.304, 8.574, 5.717], [3.008, 0.015, 6.463], [3.057, 6.565, 3.714], [8.125, 5.06, 7.681], [4.939, 5.558, 1.989], [7.51, 4.586, 2.339], [3.352, 3.748, 10.459], [0.944, 0.979, 8.005], [7.182, 0.445, 8.685], [3.978, 6.662, 9.89], [4.07, 4.284, 5.22], [6.474, 5.296, 10.499], [7.874, 1.672, 1.055], [8.899, 6.266, 4.051], [9.753, 8.913, 3.87], [1.747, 0.332, 3.74], [5.356, 2.811, 1.746], [0.29, 3.848, 4.391], [3.093, 1.248, 1.474], [9.962, 1.276, 4.455], [0.378, 9.774, 6.123], [7.228, 8.035, 7.814], [9.203, 4.315, 0.244], [5.403, 5.964, 7.348], [9.411, 7.003, 9.182], [5.695, 3.047, 8.763], [2.47, 8.558, 4.973], [8.096, 10.254, 5.984]], "O": [[4.547, 8.78, 8.028], [5.517, 0.651, 6.722], [8.154, 9.496, 0.078], [8.16, 6.959, 1.083], [6.176, 5.873, 4.405], [0.524, 3.608, 8.773], [0.616, 6.601, 4.97], [2.583, 5.7, 1.247], [9.741, 2.84, 6.765], [9.315, 7.404, 6.444], [3.748, 9.466, 0.036], [3.436, 1.777, 8.368], [10.364, 10.449, 1.897], [6.763, 1.25, 3.635], [5.886, 0.152, 1.287], [5.633, 8.036, 1.066], [9.444, 9.62, 8.28], [4.001, 1.583, 4.176], [8.122, 4.099, 4.971], [3.414, 4.298, 7.971], [2.794, 6.266, 6.542]], "Si": [[7.542, 5.236, 3.933], [0.139, 8.88, 2.184], [4.004, 3.155, 8.991], [0.594, 7.529, 9.647], [3.182, 2.965, 4.602], [4.536, 9.761, 6.602], [6.325, 1.718, 7.87], [0.509, 9.809, 7.856], [6.47, 1.473, 2.053], [3.026, 8.384, 3.394], [8.833, 8.028, 0.069], [10.324, 5.382, 4.039], [2.8, 5.443, 10.191], [2.258, 6.953, 5.23], [9.31, 2.642, 0.742], [0.346, 1.06, 2.944], [9.587, 7.553, 4.867], [3.29, 0.606, 2.968], [8.1, 0.599, 10.172], [7.917, 9.707, 7.624], [8.048, 5.35, 0.895], [9.557, 10.231, 5.117], [8.469, 6.814, 7.72], [1.84, 6.43, 2.375], [0.229, 2.524, 5.422], [1.843, 10.05, 5.302], [4.806, 9.463, 1.226], [5.181, 6.54, 0.603], [3.582, 2.812, 1.471], [0.999, 3.748, 2.752], [2.398, 1.416, 7.193], [8.193, 3.72, 6.536], [5.666, 7.658, 7.088], [10.428, 2.178, 8.52], [5.976, 4.345, 1.544], [4.022, 5.147, 6.722]]}}, "run_times": ["melt and quench on the learned potential PET-MAD-S 1.6 (with VASP's single points, to correct its pressure), 6 runs (101 atoms): 3,361 to 6,770 s each on 4 vCPUs (AMD EPYC, Intel Xeon).", "r²SCAN+rVV10 relaxation in VASP, 6 runs (101 atoms): 186 to 2,233 s each on 16 vCPUs (AMD EPYC, Intel Xeon).", "r²SCAN response to a field in VASP, 4 runs (101 atoms): 856 to 2,700 s each on 16 vCPUs (AMD EPYC).", "r²SCAN+rVV10 force constants in VASP, 4 runs (101 atoms): 381 to 851 s each on 16 vCPUs (AMD EPYC).", "r²SCAN+rVV10 elastic constants in VASP, 6 runs (101 atoms): 582 to 1,763 s each on 16 vCPUs (AMD EPYC, Intel Xeon).", "HSE06 levels in VASP, 4 runs (101 atoms): 121 to 171 s each on 16 vCPUs (AMD EPYC).", "r²SCAN optical spectrum in VASP, 4 runs (101 atoms): 444 to 641 s each on 16 vCPUs (AMD EPYC)."]}